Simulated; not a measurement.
{"formula": "Ba3In2O6", "space_group": "I4/mmm", "property": "surface energy and band edges", "of": {"face": "(1 0 3)", "termination": "Ba, with 2 O at 0.73 Å beneath it as cut"}, "method": {"name": "r²SCAN on a slab, with HSE06 for the band edges that are marked so", "program": "dft", "known_error": "In our tests on ten faces, ionisation energies were on average 0.4 eV off in HSE06 and 0.8 in r²SCAN, and up to 1.1 and 1.7 too low (MgO), and seven faces' affinities 0.3 and 0.4 eV off on average, and up to 0.9 and 1.2; the surface energy is untested."}, "notes": ["The band edges are the crystal's own, and leave out the face's states in the gap.", "The cut breaks 22.8 Ba–O (2.78 to 3.00 Å) and 3.8 In–O (2.14 Å) bonds per nm², for the two new faces together.", "The slab is bare and stoichiometric. A learned potential (PET-OMat) chose its cut and starting positions, from which r²SCAN relaxed it, with its middle held. A reconstruction may have been missed.", "The remaining notes are on the crystal's structure and ground state.", "The gap of an oxide of Zn, Cd, In or tetravalent Sn in r²SCAN is often half the real one."], "caution": "Some of these results are doubtful; see the notes after them.", "structure": {"cell": {"a": 4.203, "c": 21.652}, "sites": [["Ba", "2a", 0, 0, 0], ["Ba", "4e", 0, 0, 0.1831], ["In", "4e", 0, 0, 0.3977], ["O", "4e", 0, 0, 0.3016], ["O", "8g", 0, 0.5, 0.084]], "relaxed_in": "r²SCAN", "starting_structure": "a measured one from the Crystallography Open Database", "slab": {"atoms": 55, "thickness_A": 18.2, "surface_cell": {"a": 4.2, "b": 12.7, "gamma": 99.5}}}, "values": {"surface_energy_J_per_m2": 0.98, "ionisation_energy_eV": 3.38, "electron_affinity_eV": 2.01, "ionisation_energy_hse06_eV": 3.81, "electron_affinity_hse06_eV": 1.71, "gap_at_face_eV": 0.6, "filled_surface_states_above_valence_top_eV": 0.26, "empty_surface_states_below_conduction_bottom_eV": 0.5, "tensile_surface_stress_averaged_over_directions_N_per_m": 0.5, "outer_atoms_move_out_from_slab_middle_A": {"Ba": -0.14}}, "ground_state": {"method": "r²SCAN", "program": "dft", "energy_above_hull_meV_per_atom": 0, "magnetic_order": "none"}, "notes_on_the_results": {"notes": ["Another cut of this face, which the learned potential puts about as low or lower, wasn't calculated to the end or failed a check."]}, "run_times": {"this_property": ["The learned potential PET-OMat, screening and relaxations of candidate slabs, 3 runs (at most 128 atoms): from 42 s (1 face) to 3.3 min (13 faces) on 16 vCPUs (Intel Xeon), summing to 5.0 min.", "r²SCAN relaxation in a fixed cell, 2 runs (16 k-points, cell with vacuum): 18 s (11 atoms, 3 steps) and 34 s (22 atoms, 2 steps) on 4 vCPUs (Intel Xeon).", "r²SCAN relaxation in a fixed cell, 6 runs (cell with vacuum): from 90 s (55 atoms, 8 k-points, 5 steps) to 21 min (55 atoms, 12 k-points, 11 steps) on 16 vCPUs, summing to 33 min.", "r²SCAN single point, 9 runs: from 5 s (11 atoms, 9 k-points, cell with vacuum) to 1.7 min (33 atoms, 8 k-points, cell with vacuum) on 4 vCPUs (Intel Xeon), summing to 5.3 min.", "r²SCAN single point, 9 runs: from 22 s (33 atoms, 21 k-points, cell with vacuum) to 12 min (55 atoms, 65 k-points, cell with vacuum) on 16 vCPUs, summing to 20 min.", "r²SCAN single point with band energies, 4 runs (cell with vacuum): from 7 s (22 atoms, 25 k-points, bands at 23 k-points) to 8.1 min (55 atoms, 21 k-points, bands at 26 k-points) on 16 vCPUs, summing to 12 min.", "r²SCAN single point with band energies, 2 runs (11 atoms, bands at 1 k-point): 5 s (49 k-points) and 8 s (147 k-points) on 4 vCPUs (Intel Xeon).", "HSE06 single point with band energies (11 atoms, 147 k-points, bands at 2 k-points): 93 s on 16 vCPUs (Intel Xeon).", "HSE06 single point, 3 runs (cell with vacuum): from 34 s (11 atoms, 9 k-points) to 28 min (33 atoms, 8 k-points) on 16 vCPUs, summing to 47 min.", "Together these used 32 vCPU-hours.", "These runs were for 4 cuts of its faces together."]}}